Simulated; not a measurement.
{"formula": "NaPtPb2", "space_group": "Cmcm", "property": "electric field gradients and quadrupole couplings", "method": {"name": "r²SCAN", "program": "dft", "known_error": "These runs use's own PAW data, which differ from the ground state's."}, "notes": ["The gradients are for atoms at rest. Vzz is the tensor's principal value of largest size. A coupling is the size of eQVzz/h, for the isotope's tabulated quadrupole moment Q (Stone, IAEA, INDC(NDS)-0833, 2021).", "Spin–orbit coupling is left out, which can move the gradients at and beside Pt and Pb. In our tests it moved some heavy elements' by next to nothing, and Bi's in Bi₂Se₃ by over half.", "We haven't compared a gradient at Pt and Pb with measurement, so the known error doesn't cover it."], "caution": "Some of these results are doubtful; see the notes after them.", "structure": {"cell": {"a": 4.412, "b": 11.224, "c": 8.052}, "sites": [["Na", "4c", 0, 0.0661, 0.25], ["Pt", "4c", 0, 0.7891, 0.25], ["Pb", "8f", 0, 0.3565, 0.0449]], "relaxed_in": "r²SCAN", "starting_structure": "a calculated one from the Open Quantum Materials Database"}, "values": {"sites": {"Na": {"Vzz_1e21_V_per_m2": -0.99, "asymmetry": 0.71, "isotope": "23Na", "quadrupole_coupling_size_MHz": 2.5, "highest_NQR_line_MHz": 1.35}, "Pt": {"Vzz_1e21_V_per_m2": 8.22, "asymmetry": 0.18, "Vzz_axis": "along b (towards a neighbouring Na)"}, "Pb": {"Vzz_1e21_V_per_m2": 18.6, "asymmetry": 0.34}}}, "ground_state": {"method": "r²SCAN", "program": "dft", "energy_above_hull_meV_per_atom": 0, "magnetic_order": "none"}, "notes_on_the_results": {"notes": ["By Löwdin's projections in the DFT code, Pt's d orbitals hold 9.18 electrons, and dxy + dx²−y² − (dxz + dyz)/2 − dz² is −0.13, with z along the axis of Vzz. These counts move charge from anions to cations, so they compare only between sites with like neighbours, and to about 0.03 electron. A positive imbalance makes Vzz more positive, but uneven p orbitals, which aren't counted, often outweigh it.", "The gradient at Pt is what is left of large parts that cancel.", "At Na and Pb, a coarser mesh of k-points may change the gradient by up to a quarter, or by 0.04 × 10²¹ V/m² where it is small."]}, "run_times": {"this_property": ["r²SCAN single point with electric field gradients (8 atoms, 1,920 k-points): 76 s on 4 vCPUs (Intel Xeon).", "r²SCAN single point with electric field gradients on a coarser k-mesh as a check (8 atoms, 960 k-points): 39 s on 4 vCPUs (Intel Xeon).", "r²SCAN single point (8 atoms, 480 k-points): 49 s on 4 vCPUs (Intel Xeon).", "Together these used 11 vCPU-minutes."]}}